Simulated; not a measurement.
{"fragment": "CCHC", "formula": "C3H", "covered_by": "CN*, 2 in the cell, or 2.0 a nm²", "face": "Rh(111)", "about": "Part of a network of reactions for the thermal atomic layer deposition of Rh on itself. The slab was cut from the crystal at rev-vdW-DF2's lattice (a = 3.811 Å), and is 6.6 Å thick, with its lowest 50% of atoms held. In rev-vdW-DF2's tests of this slab with Cl, CO and an adatom, a finer k-mesh than the energies' moved an energy of adsorption by up to 0.01 eV (0.6%), a wider cell (where the site was the same) by 0.04 eV (2.1%), and more held layers by 0.06 eV (3.0%), where the percentages are of those energies' mean size. The clean slab has no moment in rev-vdW-DF2, but r²SCAN+rVV10 has a magnetic state that is 3 meV an atom lower, which isn't used.", "method": "Plane-wave PAW DFT in our DFT code. rev-vdW-DF2 made the structures and vibrations, from starts that learned potentials proposed, and r²SCAN+rVV10, optB88-vdW and RPBE are single points on those structures. optB88-vdW is close kin to rev-vdW-DF2, so their agreement shows little. RPBE has no dispersion, so it binds large fragments too weakly, to the slab and to each other. A star marks what is adsorbed. Energies are electronic, with no zero-point energy unless they say so. PET-MAD ran with D3 dispersion. The slab is Rh64, with its lowest 32 atoms held, in a cell of 1.01 nm² by 22.5 Å, with a dipole correction. Its k-mesh is 2×2 shifted for structures and 3×3 shifted for energies, which are extrapolated from a Gaussian smearing of 0.2 eV. Each energy had a search for lower electronic states. rev-vdW-DF2's also tested for a magnet, and the other methods have spin only where it found one. In a bond or a structure the slab's atoms are marked (s) and the layer's (l), and z is from the slab's highest atom under the layer alone. Atoms count as bonded within 1.22 times the sum of their covalent radii plus 0.1 Å, and hollows of different stacking aren't told apart. Wavenumbers are with the slab held still, so by the reduced mass the stretch of a bond to one of its atoms is too low, by up to about half where that atom is much the lighter. The layer is held still too, so the stretch of a heavy atom's bond to one of its light atoms can be several times too low. The layer's copies are spectators, and whatever the equation names is added to them. Every structure has that same count, which stay whole on the slab but are arranged anew, and its energy is taken against the layer alone, as its own search arranged it, which needn't be the lowest way. What is added can squeeze the spectators into the rest of a small cell, which can cost more than on a wide face at this coverage. Only a metal atom that is added, bare or in a complex, may bond to spectators, and not if one of its ligands is their like. Any other bond to one counts as another species, and so as another step. Whether such a layer would form, or last at a process's temperature, isn't tested here.", "the_layer_alone_in_rev-vdW-DF2": {"copies_by_their_bonds": {"C to 3 Rh; N to 2 Rh": 2}}, "known_errors": ["Against 9 binding energies of H, O and small molecules on Ru, Rh and Ir, derived from measurements, the mean absolute error was 0.33 eV (29% of the mean size) in rev-vdW-DF2, 0.49 (43%) in r²SCAN+rVV10, 0.33 (29%) in optB88-vdW and 0.29 (25%) in RPBE. In rev-vdW-DF2, all of them were too strong. RPBE's error is mostly that of NH₃ and two alkanes, which it binds too weakly or not at all. In rev-vdW-DF2, 7 differences between them of over 0.2 eV (0.61 on average) were 25% off, and 100% had the right sign. So rev-vdW-DF2 missed our pass mark (0.2 eV and 25%, with differences under 50% off and 85% right in sign). Trends between faces are barely tested. No measured case had a halogen, a precursor or a large ligand, or was on Mo or a compound.", "That check is of clean faces. Among spectators only two values were checked, water's binding among O on Ru and CO's barrier to burning among O on Rh (with 0.44 of a layer, against the measured 0.5), and the mean absolute error was 0.18 eV (20% of the mean size) in rev-vdW-DF2, 0.33 (37%) in r²SCAN+rVV10, 0.18 (21%) in optB88-vdW and 0.27 (30%) in RPBE. These are too few for a pass.", "A lower arrangement may exist. A fragment that is no step's reactant has seldom had such a start.", "Of 161 random states and tops on covered faces, a search twice as long from another seed found one lower by over 0.1 eV for 29 (18%), by 1.12 eV at most, and only a higher one for 25. It found one for 1 of the 2 that had none.", "In 14 random cases with no spin in the narrower cells, VASP's r²SCAN+rVV10 gave the saddles' heights over their two ends within 0.008 eV of this program's on average (1.0% of their mean size), and 0.04 eV at worst."], "search": "The learned potential PET-MAD relaxed 56 starts, and then 48 changes to the lowest. Some were set aside, as it broke up (2 starts); it bonded to a spectator (1 start). Another learned potential relaxed the lowest again. DFT relaxed 5 of the proposed structures.", "reaction": "3 CH4(g) → CCHC* + 5.5 H2(g)", "its_energy_eV": {"covered": {"rev-vdW-DF2": 3.95, "r²SCAN+rVV10": 4.33, "optB88-vdW": 4.07, "RPBE": 4.94, "range": "0.99 eV, 23% of their mean size (0.38 eV without RPBE)", "signs": "agree"}, "clean": {"rev-vdW-DF2": 3.86, "r²SCAN+rVV10": 4.15, "optB88-vdW": 4.0, "RPBE": 4.9}}, "rise_from_the_clean_face_eV": {"rev-vdW-DF2": 0.09, "r²SCAN+rVV10": 0.18, "optB88-vdW": 0.06, "RPBE": 0.04, "range": "0.14 eV, of values near zero (0.12 eV without RPBE)", "signs": "agree"}, "in_rev-vdW-DF2": {"bonded": "C to 3 Rh (×2); C to 1 Rh", "bonded_on_the_clean_face": "C to 3 Rh (×2); C to 1 Rh", "bonds_to_the_slab_Å": {"C1–Rh(s)": [1.95, 2.03, 2.05], "C2–Rh(s)": [2.15], "C4–Rh(s)": [1.95, 2.04, 2.05]}, "own_bonds_Å": {"C1–C2": 1.46, "C2–H3": 1.1, "C2–C4": 1.46}, "bader_charge_e": -0.54, "bader_charges_e": {"C1": -0.31, "C2": -0.03, "H3": 0.12, "C4": -0.32}, "work_function_eV": {"the_layer_alone": 5.87, "with_it": 5.77}, "wavenumbers_cm-1": "299 300 428 468 495 518 613 819 1021 1107 1168 3047", "to_the_nearest_spectators_Å": ["H3–N(l) 3.17", "C1–N(l) 3.87"], "structure_Å": "C1 0.00 0.00 1.23; C2 0.26 1.24 1.95; H3 -0.37 1.59 2.78; C4 1.21 2.07 1.24; Rh(s) -1.47 -0.87 0.12; Rh(s) 1.24 -0.87 0.00; Rh(s) -0.22 1.52 -0.12; Rh(s) 1.22 3.78 0.13; Rh(s) 2.60 1.45 0.02; N(l) -3.47 1.81 2.14; N(l) 3.20 -2.04 1.97"}, "run_times": ["a search for a fragment's layers with the learned potential PET-MAD (96 atoms): 2,444 s on 16 vCPUs (AMD EPYC).", "anneals by molecular dynamics, and relaxations with a learned potential, and not DFT (68 atoms): 172 s on one shared H100.", "relaxations with a learned potential, and not DFT, 2 runs (68 to 72 atoms): 2 to 3 s each on one shared H100.", "rev-vdW-DF2 relaxation of a slab in our DFT code, 9 runs (68 to 72 atoms): 48 to 125 s each on 16 vCPUs (AMD EPYC, Intel Xeon).", "rev-vdW-DF2 single point on a slab in our DFT code, with a search for lower electronic states, 3 runs (68 to 72 atoms): 26 to 312 s each on 16 vCPUs (AMD EPYC).", "a search for a fragment's poses with the learned potential PET-MAD (68 atoms): 337 s on 16 vCPUs (AMD EPYC).", "a search for a fragment's poses among spectators with the learned potential PET-MAD (72 atoms): 382 s on 16 vCPUs (Intel Xeon).", "r²SCAN+rVV10 single point on a slab in our DFT code, with a search for lower electronic states, 2 runs (68 to 72 atoms): 99 to 213 s each on 16 vCPUs (AMD EPYC, Intel Xeon).", "optB88-vdW single point on a slab in our DFT code, with a search for lower electronic states, 2 runs (68 to 72 atoms): 40 to 67 s each on 16 vCPUs (AMD EPYC, Intel Xeon).", "RPBE single point on a slab in our DFT code, with a search for lower electronic states, 2 runs (68 to 72 atoms): 29 to 50 s each on 16 vCPUs (AMD EPYC).", "rev-vdW-DF2 force constants of an adsorbate by finite differences in our DFT code (72 atoms): 1,572 s on 16 vCPUs (Intel Xeon)."]}